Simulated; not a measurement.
{"step": "H in the O vacancy → the vacancy + H on a nearby anion, in a cell of charge +1", "site": "a vacancy of O", "place": "2.7 Å into the amorphous Al₂O₃ from interface 1, the Ga face, (0001), of GaN under Al₂O₃", "stack": "Al₂O₃ on GaN(0001)", "series": ["the reactions of one O vacancy (at O206, a vacancy of O) in a stack of Al₂O₃ on GaN(0001), by the reagent", "the step H in the O vacancy → the vacancy + H on a nearby anion, in a cell of charge +1, at the O vacancy of amorphous Al₂O₃ in a stack of Al₂O₃ on GaN(0001), by its depth at interface 1, the Ga face, (0001), of GaN under Al₂O₃"], "model": "The clean cell has 285 atoms and is 11.5 × 11.5 Å in the plane. It repeats 13 Å of GaN and 11 Å of amorphous Al₂O₃, with no vacuum. The cell is a periodic stack of 13 Å of GaN(0001), at its own r²SCAN lattice in the plane, and 11 Å of amorphous Al₂O₃, of about 3.2 g/cm³. The channel's two faces have 14 Ga–O, 12 N–Al, 3 N–H and 1 Ga–H bonds. The film has just enough oxygen to close every shell. The learned potentials NEP89 and PET-MAD melted the film and cooled it over about 110 ps, with restraints that kept the faces' chosen bonds, the layers and a small dipole, and hindered its crystallising. It was chosen from several such quenches for a clean gap and a weak field in the channel, in r²SCAN. r²SCAN made and undid 24 defects in it, to let it settle, and relaxed its atoms and its period. A real interface has many local structures, and this is only one model. The disorder of so small a cell leaves a built-in field of about 0.9 V/nm in the film, in HSE06, which shifts its levels with depth. The Al₂O₃ has partly ordered, following the crystal, with its O in five planes, so it is no true glass, though its band edges are taken as the glass's.", "method": "Plane-wave PAW DFT in our DFT code, with waves that fade out about a cutoff of 510 eV and end at 561, the one k-point (¼, ¼, ¼) and 0.01 eV of Gaussian smearing. A model of springs sketched routes for this step, with its possible partners and the sides from which they meet. A learned potential followed those, and proposed 4 routes. The meta-GGA r²SCAN took a single point at each one's top, and relaxed the ends of each, with all atoms free in a fixed lattice. It ran a climbing-image nudged elastic band of five inner images on 3 of them, and the one with about the lowest top is given, with a preference for the named bonds and for low ends. The screened hybrid HSE06 then relaxed that route's ends and band again. The values in the double range-separated hybrid HISS are single points on HSE06's structures. A charge's periodic images are removed by this study's own solution of Komsa and Pasquarello's model for layered dielectrics. A band edge is the bulk's in the same functional, lined up by the potential in its layer. Every functional's start, top and end were solved with a search for lower electronic states. This is one step at one site of one model, and another mechanism can be lower. The energies have no vibrations, tunnelling or temperature.", "known_errors": "Against 10 measured activation energies of H₂'s reaction with dangling bonds and of the H's loss, with zero-point terms, HSE06 was 0.35 eV off on average (16% of their size). That missed our marks, but beat predicting no change between like cases. The others' mean misses were: HISS 0.36 eV (17%), r²SCAN 0.39 eV (18%). At the Si and Ge of a channel, its barriers counted from H₂ in the gas were on average 0.33 eV too low (21%), and its energies to free an H atom 0.48 eV too high (18%). Some of the measured barriers count from H₂ dissolved in the oxide, which could move that first error by 0.1 eV (6%) either way. Those are all in Si, SiGe, SiC or SiO₂, and no other material's, passivant's or step's energy was checked. In 162 cases drawn at random, a wider search from another seed found a top over 0.1 eV lower in r²SCAN for 11, by up to 1.05 eV (65% of its barrier). In 124 cases, VASP's r²SCAN barrier on the same structures differed by 0.01 eV on average (0.9%).", "conventions": "The reaction energy is the end's less the start's. Each is this route's own local minimum, with the reactants or the products side by side, and their lowest form can lie well under it. Atoms keep their numbers in the clean stack, but for added ones and the site's own H, which follow those, and z runs across the layers. Each near atom is given in one periodic image, so a bond may cross the cell's edge. An IAO charge is an atom's charge in our DFT code's intrinsic atomic orbitals. This thin cell's gap is wider than the bulk's, so it can hold a carrier on atoms that it would leave in a thick layer.", "bonds_in_HSE06": {"broken": ["O155–Al228", "Al174–O177", "Al174–H286", "Al214–H286"], "formed": ["O157–H286", "O177–Al200"]}, "barrier_eV": {"HSE06": 2.1, "HISS": 2.34, "r²SCAN": 2.15}, "reverse_barrier_eV": {"HSE06": 0.64, "HISS": 0.79, "r²SCAN": 0.48}, "reaction_energy_eV": {"HSE06": 1.47, "HISS": 1.55, "r²SCAN": 1.67}, "agreement_of_the_functionals": {"spread_of_the_barrier": "0.24 eV, or 11% of HSE06's barrier", "all_give_the_reaction_energy_one_sign": true}, "paths": {"HSE06": {"distance_along_it_angstrom": [0.0, 0.98, 1.64, 2.4, 3.33, 4.27, 5.05], "uncorrected_energy_eV": [0.0, 0.08, 0.14, 0.31, 2.1, 1.56, 1.46], "lengths_angstrom": {"O155–Al228": [2.13, 2.54, 2.74, 2.76, 2.77, 2.79, 2.71], "O157–H286": [2.59, 2.59, 2.46, 2.16, 1.22, 0.97, 0.97], "Al174–O177": [2.07, 2.68, 2.85, 2.75, 2.78, 2.92, 2.99], "Al174–H286": [1.75, 1.67, 1.64, 1.66, 2.29, 3.03, 3.22], "O177–Al200": [2.52, 2.05, 1.99, 2.01, 1.96, 1.9, 1.87], "Al214–H286": [1.65, 1.65, 1.65, 1.76, 1.87, 2.37, 2.41]}}, "r²SCAN": {"distance_along_it_angstrom": [0.0, 0.87, 1.63, 2.47, 3.32, 4.16, 4.99], "uncorrected_energy_eV": [0.0, 0.1, 0.17, 0.45, 2.15, 1.76, 1.67], "lengths_angstrom": {"O155–Al228": [2.11, 2.47, 2.73, 2.75, 2.75, 2.78, 2.69], "O157–H286": [2.59, 2.59, 2.43, 2.07, 1.21, 0.98, 0.97], "Al174–O177": [2.06, 2.62, 2.83, 2.65, 2.74, 2.87, 2.96], "Al174–H286": [1.75, 1.67, 1.64, 1.7, 2.35, 3.01, 3.23], "O177–Al200": [2.55, 2.09, 2.0, 2.04, 1.97, 1.92, 1.88], "Al214–H286": [1.64, 1.64, 1.65, 1.8, 1.89, 2.35, 2.42]}}}, "hydrogen's_vibrations_in_r²SCAN": {"moving_atoms_with_all_others_held": ["H286"], "harmonic_modes_per_cm": {"start": [772, 1358, 1842], "top": ["1150i", 1034, 1460], "end": [750, 934, 3510]}, "zero_point_energy_to_add_eV": {"barrier": {"H": -0.092, "D": -0.065}, "reverse_barrier": {"H": -0.167, "D": -0.118}, "reaction_energy": {"H": 0.076, "D": 0.054}}}, "rates": {"about": "Estimates as (kT/h) exp(−barrier/kT), with any zero-point term above, and with no entropy or tunnelling. They are for atoms that already lie as at that end, so the supply of a reactant isn't in them. A barrier under 0.15 eV has none, nor has a path with no top between its ends, or an end that is held or that lies over a dip. The isotope ratio is from the harmonic partition functions of the modes above. An error of 0.1 eV is a factor of 18 at 125 °C, and of 6 at 400 °C.", "forward at 125 °C": {"log10_per_second": {"HSE06": -12.5, "HISS": -15.5, "r²SCAN": -13.1}, "spread_in_decades": 3.0, "rate_over_that_with_D_for_every_moving_H": 2.3}, "forward at 400 °C": {"log10_per_second": {"HSE06": -1.9, "HISS": -3.7, "r²SCAN": -2.3}, "spread_in_decades": 1.8, "rate_over_that_with_D_for_every_moving_H": 1.7}, "reverse at 125 °C": {"log10_per_second": {"HSE06": 6.9, "HISS": 5.0, "r²SCAN": 9.0}, "spread_in_decades": 4.0, "rate_over_that_with_D_for_every_moving_H": 4.5}, "reverse at 400 °C": {"log10_per_second": {"HSE06": 9.6, "HISS": 8.5, "r²SCAN": 10.8}, "spread_in_decades": 2.3, "rate_over_that_with_D_for_every_moving_H": 2.6}}, "electrons_in_HSE06": {"gap of GaN, eV": 3.21, "start": {"iao_charges": {"H286": -0.25, "Al174": 1.26, "Al276": 1.38, "Al214": 1.23, "O157": -0.85}}, "top": {"iao_charges": {"H286": 0.21, "Al174": 1.0, "Al276": 1.29, "Al214": 1.11, "O157": -0.77}, "localised orbitals over the valence edge of GaN": [{"eV": 0.6, "spin": "both", "filling": 1.0, "largest_shares": {"H286": 0.23, "Al174": 0.16, "O157": 0.14, "Al214": 0.09}}, {"eV": 4.7, "spin": "both", "filling": 0.0, "largest_shares": {"H286": 0.06, "Al174": 0.05, "Al276": 0.04, "Al214": 0.03}}]}, "end": {"iao_charges": {"H286": 0.41, "Al174": 0.94, "Al276": 1.34, "Al214": 0.9, "O157": -0.69}, "localised orbitals over the valence edge of GaN": [{"eV": 0.63, "spin": "both", "filling": 1.0, "largest_shares": {"Al214": 0.27, "Al174": 0.27, "O177": 0.11, "O217": 0.05}}]}}, "ends_in_HSE06": {"start": [{"atom": "H286", "bonds_angstrom": {"Al214": 1.646, "Al174": 1.751}, "bond_angles_degrees": [107.3]}, {"atom": "Al174", "bonds_angstrom": {"H286": 1.751, "O169": 1.784, "O207": 1.809, "O217": 1.837, "O177": 2.065}}, {"atom": "Al276", "bonds_angstrom": {"O154": 1.765, "O153": 1.784, "O234": 1.826, "O217": 1.837}, "bond_angles_degrees": [81.9, 82.5, 111.5, 117.1, 125.0, 129.4]}, {"atom": "Al214", "bonds_angstrom": {"H286": 1.646, "O156": 1.757, "O157": 1.769, "O177": 1.775}, "bond_angles_degrees": [86.2, 98.5, 100.0, 110.6, 119.8, 132.3]}, {"atom": "O157", "bonds_angstrom": {"Al214": 1.769, "Ga142": 1.894, "Al200": 1.906}, "bond_angles_degrees": [95.8, 123.5, 123.7]}], "end": [{"atom": "H286", "bonds_angstrom": {"O157": 0.97}}, {"atom": "Al174", "bonds_angstrom": {"O217": 1.758, "O169": 1.804, "O207": 1.821, "Al214": 2.555}, "bond_angles_degrees": [92.2, 105.8, 109.6, 114.8, 116.1, 118.1]}, {"atom": "Al276", "bonds_angstrom": {"O154": 1.778, "O153": 1.801, "O234": 1.832, "O217": 1.849}, "bond_angles_degrees": [80.0, 82.1, 108.6, 118.1, 123.5, 138.5]}, {"atom": "Al214", "bonds_angstrom": {"O177": 1.76, "O156": 1.803, "O157": 1.984, "Al174": 2.555}, "bond_angles_degrees": [85.8, 87.8, 100.6, 103.7, 112.3, 150.2]}, {"atom": "O157", "bonds_angstrom": {"H286": 0.97, "Ga142": 1.983, "Al214": 1.984, "Al200": 2.139}, "bond_angles_degrees": [87.1, 96.3, 104.2, 110.5, 122.1, 130.2]}]}, "near_atoms_in_HSE06_angstrom": {"start": {"H286": [-0.09, -1.39, 0.59], "O157": [0.91, 0.41, -0.98], "Al214": [1.36, -1.08, -0.13], "Al174": [-0.06, -0.61, 2.16], "Al276": [-2.44, -0.7, 0.1], "O177": [1.86, -0.4, 1.43], "Al200": [2.26, 1.5, -0.19], "O278": [1.24, 2.41, 0.99], "O153": [-1.83, -1.96, -1.0], "Ga142": [0.46, 0.47, -2.82], "O217": [-1.86, -0.76, 1.84], "O154": [-2.86, 0.78, -0.77], "O207": [-0.37, 1.06, 2.78], "O156": [1.9, -2.48, -1.05], "O238": [1.1, -3.68, 1.03], "O162": [2.31, 3.03, -1.11], "O161": [3.46, 0.23, -1.01], "Al228": [1.14, 4.07, -0.1], "O158": [-0.5, 3.77, -0.88], "O169": [0.21, -1.92, 3.34], "N128": [1.74, -0.81, -3.49], "Ga141": [1.36, -2.6, -2.9], "O234": [-3.51, -2.06, 0.68], "N129": [0.82, 2.25, -3.45], "O181": [-1.77, -3.85, 1.41], "Al209": [-2.91, -2.16, 2.4], "Al279": [2.59, -4.01, -0.2], "O155": [1.89, -5.5, -0.99]}, "top, those over 0.1 Å from the start": {"H286": [0.0, 0.0, 0.0], "O157": [0.8, 0.18, -0.91], "Al214": [1.17, -1.44, 0.16], "Al174": [-0.37, -0.54, 2.2], "O177": [2.19, -0.39, 1.15], "Al200": [2.33, 1.13, -0.08], "O278": [1.26, 2.19, 1.04], "O217": [-2.1, -0.74, 2.0], "O207": [-0.47, 1.11, 2.87], "O238": [0.87, -3.16, 1.06], "O162": [2.33, 2.73, -1.06], "O161": [3.58, 0.23, -1.1], "Al228": [1.21, 3.64, -0.02], "O158": [-0.42, 3.74, -0.8], "O169": [0.14, -1.78, 3.41], "O181": [-1.83, -3.78, 1.45], "Al209": [-3.03, -2.24, 2.42], "Al279": [2.79, -3.92, -0.39], "O155": [1.92, -5.27, -1.05]}, "end, those over 0.1 Å from the start": {"H286": [0.13, 0.92, -0.51], "O157": [0.79, 0.39, -0.99], "Al214": [1.1, -1.17, 0.19], "Al174": [-0.35, -0.69, 2.23], "Al276": [-2.56, -0.69, 0.16], "O177": [2.34, -0.22, 1.01], "Al200": [2.51, 1.29, -0.09], "O278": [1.28, 2.23, 1.0], "Ga142": [0.46, 0.48, -2.94], "O217": [-2.08, -0.75, 1.94], "O207": [-0.44, 1.03, 2.83], "O156": [1.81, -2.34, -0.99], "O238": [1.06, -3.54, 1.08], "O162": [2.39, 2.84, -1.07], "O161": [3.68, 0.34, -1.15], "Al228": [1.21, 3.72, -0.04], "O158": [-0.41, 3.7, -0.82], "O169": [0.1, -1.93, 3.46], "Al209": [-3.0, -2.25, 2.43], "Al279": [2.58, -3.87, -0.21], "O155": [1.81, -5.23, -1.03]}}, "other_routes_in_r²SCAN": ["Its top lies 0.08 eV over the given one's.", "Its top lies 0.14 eV over the given one's."], "run_times": ["r²SCAN relaxation in our DFT code (285 atoms): 92 s on 16 vCPUs (AMD EPYC).", "r²SCAN single point with a search for lower states in our DFT code, 4 runs (285 atoms): 141 to 400 s each on 16 vCPUs (AMD EPYC, Intel Xeon).", "sketches of the reaction's routes from a model of springs: 4 s on 2 vCPUs (Intel Xeon).", "searches for saddles and their ends with a learned potential, and not DFT (285 atoms): 75 s on one shared H100.", "r²SCAN single point in our DFT code, 4 runs (285 atoms): 38 to 130 s each on 16 vCPUs (AMD EPYC, AMD EPYC 9755, Intel Xeon).", "r²SCAN relaxation of a reaction's end in our DFT code, 7 runs (285 atoms): 113 to 395 s each on 16 vCPUs (AMD EPYC, AMD EPYC 9755, Intel Xeon, Intel Xeon 6975P-C).", "r²SCAN relaxation of a reaction's end in our DFT code (285 atoms): 11 s on one H100.", "r²SCAN elastic band in our DFT code, 3 runs (285 atoms): 828 to 1,113 s each on 16 vCPUs (AMD EPYC).", "HSE06 relaxation in our DFT code (285 atoms): 342 s on 16 vCPUs (AMD EPYC).", "HSE06 single point with a search for lower states in our DFT code (285 atoms): 611 s on 32 vCPUs (AMD EPYC).", "HSE06 relaxation of a reaction's end in our DFT code, 2 runs (285 atoms): 14 to 18 s each on one H100.", "HSE06 elastic band in our DFT code (285 atoms): 111 s on one H100.", "HSE06 single point with a search for lower states in our DFT code, 3 runs (285 atoms): 40 to 55 s each on one H100.", "HISS single point with a search for lower states in our DFT code, 3 runs (285 atoms): 54 to 73 s each on one H100.", "HISS single point with a search for lower states in our DFT code (285 atoms): 607 s on 32 vCPUs (AMD EPYC).", "r²SCAN displacements of hydrogen in our DFT code, 3 runs (285 atoms): 256 to 665 s each on 16 vCPUs (Intel Xeon)."]}